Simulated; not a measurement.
{"formula": "MnNiSb4", "space_group": "P2/m", "property": "Mössbauer parameters", "of": {"nucleus": "121Sb"}, "method": {"name": "r²SCAN", "program": "dft", "known_error": "In our tests its isomer shifts missed 16 measured ones by 0.5 mm/s on average, and its quadrupole couplings missed 83 measured ones of various elements, three of them Sb's, by 10% in the median."}, "notes": ["The parameters are for atoms at rest. Velocities are for the γ ray of 37.13 keV. The coupling is eQVzz, for the ground level's tabulated quadrupole moment Q of −543 mb (Stone, IAEA, INDC(NDS)-0833, 2021). A site's number counts its element's sites in the structure's order.", "The hyperfine field rests on the calculated magnetic order, leaves out its orbital and dipolar parts, and isn't given as a value. At Sb in Pd₂MnSb it was 15% too large (Phys. Rev. C 13, OSTI 7362589).", "The isomer shift is against InSb, from the density at the nucleus by a straight line that is fitted to the measured shifts of 16 sites. In our tests that line put InSb itself at +0.47 mm/s, and not at zero. How well it ranks similar crystals hasn't been tested.", "Spin–orbit coupling is left out, which can move the gradients at and beside Sb. In our tests it moved some heavy elements' by next to nothing, and Bi's in Bi₂Se₃ by over half.", "The gradients are those of the magnetic state, whose order, uneven filling of the orbitals or slight distortion can give a site a gradient or an asymmetry that the structure's symmetry forbids.", "Where the asymmetry is near 1, the signs and Vzz's axis say little.", "The remaining notes are on the crystal's structure and ground state.", "r²SCAN can give a metal moments that are too large, or that the real one lacks, and can choose the wrong order."], "structure": {"cell": {"a": 5.452, "b": 3.818, "c": 6.527, "beta": 90.18}, "sites": [["Mn", "1a", 0, 0, 0], ["Ni", "1h", 0.5, 0.5, 0.5], ["Sb", "2m", 0.2175, 0, 0.3742], ["Sb", "2n", 0.3036, 0.5, 0.852]], "relaxed_in": "r²SCAN", "starting_structure": "a calculated one from the Open Quantum Materials Database"}, "values": {"sites": {"Sb1": {"isomer_shift_mm_per_s": -0.99, "quadrupole_coupling_mm_per_s": 5.37, "Vzz_1e21_V_per_m2": -12.2, "asymmetry": 0.9, "Vzz_axis": "towards a neighbouring Mn", "contact_hyperfine_field_T": null}, "Sb2": {"isomer_shift_mm_per_s": -0.75, "quadrupole_coupling_mm_per_s": -6.44, "Vzz_1e21_V_per_m2": 14.7, "asymmetry": 0.36, "Vzz_axis": "at 73° to its shortest bond (to Ni)", "contact_hyperfine_field_T": null}}, "mean_isomer_shift_mm_per_s": -0.87}, "ground_state": {"method": "r²SCAN", "program": "dft", "energy_above_hull_meV_per_atom": 51, "magnetic_order": "antiferromagnetic"}, "notes_on_the_results": {"notes": ["At Sb1 the calculation gives a contact hyperfine field of size 24.4 T.", "At Sb2 the calculation gives a contact hyperfine field of size 25.6 T.", "By Löwdin's projections, Sb1's valence shell holds 1.77 s and 3.40 p electrons, of which the p orbital along the axis of Vzz holds 1.23 electrons, and the two across it 1.09 each on average; Sb2's valence shell holds 1.75 s and 3.48 p electrons, of which the p orbital along the axis of Vzz holds 1.03 electrons, and the two across it 1.22 each on average. These counts move charge from anions to cations, so they compare only between sites with like neighbours, and to about 0.03 electron. In our tests an imbalance of under 0.2 electron followed the gradient poorly. In a few test crystals an s electron was worth about −19 mm/s of shift, and a p electron +1."]}, "run_times": {"this_property": ["r²SCAN single point with electric field gradients, 2 runs (12 atoms, spin-polarised): 25 s (336 k-points) and 1.9 min (720 k-points) on 16 vCPUs (AMD EPYC).", "r²SCAN single point (12 atoms, 336 k-points, spin-polarised): 49 s on 16 vCPUs (AMD EPYC).", "Together these used 51 vCPU-minutes."]}}